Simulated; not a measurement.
{"material": "amorphous SiO₂/largely crystalline HfO₂ with an oxide layer of 50% Nd and 50% W", "family": "dipole layers between amorphous silica and largely crystalline hafnia", "design": {"dopant": "W", "codopant": "Nd", "share": 50}, "added_cations_1e14_per_cm2": {"Nd": 3.63, "W": 3.63}, "method": "Learned potentials made this structure. NEP89 quenched the two films, and PET-MAD relaxed them, and then, with every mass set to 25 u, melted the middle of the stack at 5000 K, held it at 3200 K for 4.5 ps, cooled it to 1400 K in 9 ps and then to 100 K, and relaxed it. r²SCAN in our DFT code at 500 eV (PAW, Γ point, dipole correction) then relaxed it for up to 12 steps, towards 0.12 eV/Å. Atoms tagged 0 stayed where the potentials put them, and those tagged 2 moved as one body. The undoped stacks' and crystalline oxides' values were calculated beforehand in our DFT code, with the same PAW files. A threshold shift is the vacuum step of a blank, which is the same stack with a layer of HfO₂, less this stack's. The learned potential is poor for open 4f shells, so it melted La in place of Nd, and only the DFT relaxation tells the two apart. There Nd is trivalent, with its 4f electrons held in the core, so their levels are left out of the gap.", "check_against_measurements": "This method missed its check: for six elements, differences between mean shifts were 0.32 V off, where 0.25 was allowed and predicting no change gives 0.44. That supports a large change's direction, and not its size. The other quantities are unchecked. No measured shift was compared for Nd. No measured shift was compared for W.", "limits": "There is no silicon channel, gate metal or fixed charge, and the layer was put at the interface by hand. The potentials have no explicit long-range electrostatics. PET-MAD's energies favour large dipoles more than r²SCAN's do, so it probably exaggerates differences between layers. The slab's free faces can set its gap. The melt's height is fixed by an assumed volume for each oxide, which the added thickness mostly repeats.", "note": "This is one small glass. Its step scatters from glass to glass by 0.6 to 1.2 V, depending on the layer, so only the mean of many is a prediction. A state's shares are as our DFT code divides it among the atoms, and another division would give other shares.", "caution": "Some of these results are doubtful; see the notes after them.", "zero_of_the_shifts": "The blank only adds HfO₂ to HfO₂, which should shift nothing, yet its vacuum step lies 0.26 ± 0.05 V from that of the stack with no layer, for an unknown cause. So the zero of these shifts is unsure by about that much, and those from the blank were mostly more negative than the measured ones.", "threshold_shift_of_all_cells_V": {"mean": -0.322, "standard_error": 0.081, "cells": 128, "mean_from_the_stack_with_no_layer": -0.058}, "r2SCAN": {"vacuum_step_hafnia_less_silica_eV": -2.303, "slab_gap_eV": 3.462, "highest_filled_state_shares": {"O": 0.95, "Si": 0.03, "Hf": 0.0, "Nd": 0.01, "W": 0.01}, "lowest_empty_state_shares": {"O": 0.4, "Si": 0.0, "Hf": 0.04, "Nd": 0.07, "W": 0.5}, "threshold_shift_V": 1.027, "largest_force_left_eV_per_angstrom": 0.131, "dopants": {"Nd": {"effective_coordination_number": 5.72, "oxygen_bond_angstrom": 2.393, "share_of_its_oxygens_on_Si": 0.26, "share_of_its_oxygens_on_Hf": 0.39}, "W": {"effective_coordination_number": 4.19, "oxygen_bond_angstrom": 1.801, "share_of_its_oxygens_on_Si": 0.0, "share_of_its_oxygens_on_Hf": 0.5}}, "Si_O_Si_bridges": 45, "oxygens_on_one_Si": 6, "O_O_bonds": 0}, "structure_from_the_learned_potentials": {"cell_angstrom": [10.5, 10.5, 30.0], "elements": "O O O O O O Si O Si Si Si O O O O O Si Si Si O O O O O O Si Si Si O O O Si O O O O Si O O O O Si O O O O Si Si O O Si Si O O Si O O O O O Si Si Si Si O O O Si O O O Si O O Hf O O Hf Hf Hf O O O Hf O O O O Hf O O O Hf O O Hf O O O O Hf O Hf O O Hf O O O O O O Hf Hf Hf O Hf Hf O O O Hf Hf O Hf O O O Hf O Hf O O O O O O O O Hf Hf O O Hf O O O Nd O O W Nd O O O O Nd O O W O W O O Nd O O W O O", "tags": "01000110010010111010110110011101111010000110111101110000110000011010101022221112112112212212212122211122122221112211111112221112121121212122221111111111111111111111111111", "positions_angstrom": [[2.609, 7.785, 8.164], [8.236, 5.586, 11.429], [5.663, 5.964, 8.381], [4.306, 8.141, 6.216], [8.296, 1.01, 6.053], [7.406, 8.047, 11.968], [9.713, 10.234, 12.172], [8.242, 5.737, 7.376], [5.286, 4.387, 8.315], [9.665, 4.891, 11.658], [10.488, 8.053, 6.33], [6.395, 3.799, 7.306], [8.978, 2.109, 18.996], [2.153, 3.563, 5.596], [5.418, 3.734, 9.77], [1.362, 9.853, 9.211], [2.736, 3.965, 11.6], [8.825, 5.439, 5.89], [1.279, 8.246, 8.958], [3.838, 4.085, 7.653], [4.966, 1.17, 10.119], [3.869, 2.785, 11.7], [0.274, 1.742, 5.886], [8.953, 3.773, 12.746], [5.498, 9.763, 12.652], [6.728, 1.001, 6.383], [0.624, 3.317, 6.13], [0.821, 7.554, 11.935], [7.76, 7.142, 9.556], [9.753, 0.114, 10.595], [6.477, 1.127, 8.011], [5.783, 0.195, 9.147], [3.632, 9.747, 21.116], [6.755, 9.898, 10.186], [6.576, 2.588, 11.822], [6.797, 8.0, 7.4], [0.854, 3.551, 9.342], [1.538, 8.068, 5.812], [9.853, 0.628, 8.08], [2.889, 5.972, 6.141], [6.051, 10.086, 5.959], [5.08, 5.81, 12.532], [0.942, 1.956, 9.634], [4.785, 4.361, 5.236], [7.248, 1.368, 17.259], [2.214, 4.168, 10.034], [5.228, 2.568, 10.873], [0.247, 0.518, 9.405], [9.567, 6.902, 5.592], [10.14, 4.215, 10.248], [6.837, 9.542, 11.765], [7.272, 6.769, 11.026], [9.976, 4.324, 5.56], [4.895, 9.647, 8.28], [7.15, 6.618, 8.193], [6.222, 2.207, 5.399], [2.238, 7.985, 12.569], [1.033, 7.464, 10.325], [7.487, 4.775, 5.127], [0.604, 3.731, 7.684], [3.409, 4.463, 6.119], [5.507, 8.925, 6.962], [6.265, 3.812, 5.685], [7.262, 3.518, 13.007], [5.745, 6.269, 11.117], [0.049, 7.833, 7.982], [1.481, 3.625, 12.519], [2.859, 7.511, 6.58], [6.188, 4.761, 13.196], [9.984, 9.557, 5.981], [10.497, 0.786, 13.039], [9.77, 0.587, 6.473], [8.847, 3.565, 22.859], [1.854, 8.816, 22.866], [7.097, 10.23, 23.344], [3.597, 1.17, 24.873], [0.108, 4.676, 21.112], [3.569, 0.642, 19.424], [1.67, 8.628, 20.806], [5.349, 2.317, 24.447], [4.944, 1.775, 15.366], [7.202, 7.435, 21.02], [3.602, 8.861, 24.824], [0.167, 0.734, 19.527], [7.648, 8.667, 15.89], [1.85, 6.094, 23.056], [7.1, 6.42, 24.868], [7.048, 5.857, 16.735], [7.099, 4.979, 23.343], [1.85, 3.566, 22.862], [7.043, 4.703, 21.227], [5.352, 3.563, 22.86], [3.598, 10.229, 23.348], [5.449, 4.588, 19.084], [8.849, 8.814, 22.862], [5.319, 3.219, 20.719], [0.1, 6.42, 24.871], [5.347, 0.842, 23.059], [7.099, 1.171, 24.869], [7.07, 10.001, 21.177], [3.659, 5.733, 19.403], [0.059, 2.169, 20.982], [8.848, 2.317, 24.444], [3.6, 3.612, 24.818], [3.387, 0.302, 17.381], [1.851, 7.565, 24.448], [1.849, 0.844, 23.058], [0.098, 1.172, 24.871], [3.601, 6.418, 24.869], [0.008, 9.961, 21.249], [10.44, 7.588, 20.262], [5.214, 7.125, 19.457], [0.099, 10.231, 23.347], [3.599, 4.979, 23.343], [6.96, 5.946, 19.644], [5.242, 1.952, 19.055], [7.038, 0.818, 19.35], [3.805, 8.705, 13.652], [4.772, 9.684, 15.242], [2.696, 7.05, 20.435], [2.848, 7.485, 15.107], [5.35, 7.566, 24.444], [1.849, 2.317, 24.446], [0.098, 8.862, 24.822], [5.467, 8.692, 20.739], [3.716, 4.65, 21.168], [1.77, 9.854, 19.297], [8.849, 0.841, 23.056], [1.859, 3.246, 20.76], [5.347, 8.814, 22.86], [8.803, 8.706, 20.702], [2.057, 4.46, 19.162], [5.35, 6.091, 23.054], [1.886, 1.841, 19.27], [7.096, 8.863, 24.819], [3.639, 2.073, 21.015], [7.099, 3.614, 24.821], [8.795, 10.096, 19.249], [0.096, 3.613, 24.818], [0.099, 4.981, 23.344], [8.85, 7.566, 24.448], [8.85, 6.093, 23.057], [8.633, 4.846, 19.192], [8.912, 3.434, 20.702], [2.592, 6.49, 17.714], [0.127, 0.809, 17.457], [2.294, 2.098, 15.584], [6.072, 3.556, 16.383], [9.499, 3.31, 16.436], [7.234, 2.778, 14.445], [9.136, 1.671, 16.947], [6.762, 0.227, 14.73], [1.362, 5.03, 15.552], [7.139, 2.203, 20.815], [9.797, 6.826, 16.625], [9.02, 0.842, 15.379], [0.233, 5.825, 18.784], [8.07, 7.568, 18.662], [0.16, 6.05, 12.264], [8.12, 7.28, 16.861], [3.608, 5.232, 12.167], [2.767, 5.959, 15.981], [8.058, 10.366, 12.534], [4.937, 7.061, 13.504], [0.425, 2.622, 14.199], [5.459, 9.962, 19.208], [4.23, 4.934, 15.916], [3.445, 0.728, 15.641], [10.196, 8.682, 12.314], [2.587, 10.318, 14.303]]}, "structure_after_r2SCAN": {"cell_angstrom": [10.5, 10.5, 30.0], "elements": "O O O O O O Si O Si Si Si O O O O O Si Si Si O O O O O O Si Si Si O O O Si O O O O Si O O O O Si O O O O Si Si O O Si Si O O Si O O O O O Si Si Si Si O O O Si O O O Si O O Hf O O Hf Hf Hf O O O Hf O O O O Hf O O O Hf O O Hf O O O O Hf O Hf O O Hf O O O O O O Hf Hf Hf O Hf Hf O O O Hf Hf O Hf O O O Hf O Hf O O O O O O O O Hf Hf O O Hf O O O Nd O O W Nd O O O O Nd O O W O W O O Nd O O W O O", "tags": "01000110010010111010110110011101111010000110111101110000110000011010101022221112112112212212212122211122122221112211111112221112121121212122221111111111111111111111111111", "positions_angstrom": [[2.609, 7.785, 8.164], [8.168, 5.49, 11.409], [5.663, 5.964, 8.381], [4.306, 8.141, 6.216], [8.296, 1.01, 6.053], [7.384, 7.986, 11.964], [9.699, 10.21, 12.186], [8.242, 5.737, 7.376], [5.286, 4.387, 8.315], [9.623, 4.841, 11.633], [10.488, 8.053, 6.33], [6.395, 3.799, 7.306], [8.797, 1.841, 18.89], [2.153, 3.563, 5.596], [5.395, 3.724, 9.767], [1.345, 9.839, 9.233], [2.694, 3.909, 11.598], [8.825, 5.439, 5.89], [1.276, 8.236, 8.961], [3.838, 4.085, 7.653], [4.923, 1.144, 10.087], [3.837, 2.735, 11.684], [0.274, 1.742, 5.886], [8.914, 3.708, 12.738], [5.496, 9.69, 12.673], [6.728, 1.001, 6.383], [0.624, 3.317, 6.13], [0.788, 7.506, 11.924], [7.744, 7.116, 9.572], [9.729, 0.109, 10.609], [6.477, 1.127, 8.011], [5.786, 0.186, 9.142], [3.327, 9.32, 21.009], [6.737, 9.884, 10.2], [6.557, 2.523, 11.758], [6.797, 8.0, 7.4], [0.841, 3.529, 9.336], [1.538, 8.068, 5.812], [9.853, 0.628, 8.08], [2.889, 5.972, 6.141], [6.051, 10.086, 5.959], [5.054, 5.715, 12.542], [0.934, 1.937, 9.639], [4.785, 4.361, 5.236], [7.073, 1.232, 17.135], [2.195, 4.152, 10.034], [5.188, 2.537, 10.838], [0.229, 0.504, 9.416], [9.567, 6.902, 5.592], [10.106, 4.176, 10.227], [6.834, 9.489, 11.767], [7.235, 6.707, 11.025], [9.976, 4.324, 5.56], [4.895, 9.647, 8.28], [7.15, 6.618, 8.193], [6.222, 2.207, 5.399], [2.214, 7.852, 12.585], [1.036, 7.439, 10.321], [7.487, 4.775, 5.127], [0.604, 3.731, 7.684], [3.409, 4.463, 6.119], [5.507, 8.925, 6.962], [6.265, 3.812, 5.685], [7.23, 3.418, 12.957], [5.708, 6.205, 11.136], [0.049, 7.833, 7.982], [1.422, 3.561, 12.484], [2.859, 7.511, 6.58], [6.149, 4.646, 13.211], [9.984, 9.557, 5.981], [10.477, 0.753, 13.061], [9.77, 0.587, 6.473], [8.547, 3.174, 22.761], [1.554, 8.425, 22.768], [6.798, 9.839, 23.246], [3.298, 0.779, 24.775], [-0.168, 4.32, 21.021], [3.269, 0.27, 19.318], [1.342, 8.245, 20.69], [5.049, 1.926, 24.349], [4.791, 1.616, 15.284], [6.897, 7.08, 20.955], [3.303, 8.47, 24.726], [-0.132, 0.374, 19.451], [7.538, 8.504, 15.847], [1.551, 5.703, 22.958], [6.8, 6.03, 24.77], [6.889, 5.631, 16.488], [6.799, 4.589, 23.245], [1.55, 3.175, 22.764], [6.724, 4.339, 21.128], [5.053, 3.172, 22.762], [3.299, 9.838, 23.25], [5.177, 4.237, 18.935], [8.549, 8.423, 22.764], [5.034, 2.86, 20.597], [-0.199, 6.03, 24.773], [5.048, 0.452, 22.961], [6.8, 0.78, 24.771], [6.767, 9.666, 21.09], [3.331, 5.325, 19.254], [-0.237, 1.802, 20.926], [8.549, 1.927, 24.346], [3.301, 3.221, 24.72], [3.12, 0.06, 17.284], [1.552, 7.174, 24.35], [1.55, 0.453, 22.96], [-0.201, 0.781, 24.773], [3.302, 6.028, 24.771], [-0.29, 9.59, 21.154], [10.066, 7.263, 20.152], [4.827, 6.742, 19.484], [-0.2, 9.84, 23.249], [3.3, 4.589, 23.244], [6.651, 5.606, 19.566], [4.936, 1.585, 18.973], [6.73, 0.503, 19.171], [3.779, 8.563, 13.664], [4.668, 9.548, 15.246], [2.117, 6.569, 20.14], [2.819, 7.353, 15.136], [5.05, 7.175, 24.346], [1.55, 1.926, 24.348], [-0.201, 8.471, 24.724], [5.185, 8.356, 20.642], [3.428, 4.304, 21.052], [1.473, 9.472, 19.197], [8.55, 0.45, 22.958], [1.57, 2.855, 20.67], [5.048, 8.424, 22.762], [8.464, 8.379, 20.594], [1.764, 4.017, 19.055], [5.05, 5.701, 22.956], [1.594, 1.447, 19.212], [6.797, 8.472, 24.721], [3.361, 1.698, 20.931], [6.8, 3.223, 24.722], [8.483, 9.796, 19.154], [-0.203, 3.222, 24.72], [-0.2, 4.59, 23.246], [8.55, 7.175, 24.349], [8.551, 5.702, 22.958], [8.363, 4.578, 19.13], [8.639, 3.097, 20.584], [2.256, 6.012, 17.544], [-0.138, 0.425, 17.386], [2.126, 1.938, 15.509], [5.906, 3.437, 16.122], [9.583, 3.076, 16.415], [7.163, 2.623, 14.368], [9.005, 1.467, 16.857], [6.637, 0.099, 14.686], [1.196, 4.922, 15.096], [6.872, 1.861, 20.649], [9.611, 6.608, 16.762], [8.866, 0.713, 15.271], [0.023, 5.499, 18.798], [7.619, 7.316, 18.578], [0.084, 6.021, 12.234], [7.911, 7.067, 16.794], [3.571, 5.157, 12.207], [2.575, 5.733, 15.777], [8.038, 10.308, 12.562], [4.938, 6.946, 13.544], [0.318, 2.622, 14.154], [5.193, 9.6, 19.092], [4.028, 4.694, 15.724], [3.28, 0.572, 15.565], [10.194, 8.659, 12.312], [2.488, 10.151, 14.227]]}, "notes_on_the_results": {"known_limit": "Where our DFT code holds a lanthanide's 4f shell in the core, it uses pslibrary's PAW files with an added f projector. That projector was set by agreement with VASP, so a repeat in VASP isn't wholly independent. "}, "run_times": ["melt and quench of 2 cells with the learned potential PET-MAD, 64 runs (170 atoms): 2,180 to 5,684 s each on 4 vCPUs (AMD EPYC, Intel Xeon).", "r²SCAN relaxation in our DFT code, 128 runs (170 atoms): 143 to 1,262 s each on 16 vCPUs (AMD EPYC, Intel Xeon).", "HSE06 single point in our DFT code, 4 runs (170 atoms): 430 to 771 s each on 16 vCPUs (AMD EPYC, Intel Xeon)."]}